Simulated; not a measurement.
{"formula": "C15H18N4", "space_group": "P-1", "property": "band gap", "method": {"name": "HSE06, without phonons or spin–orbit coupling, but for the values that name the coupling", "program": "dft", "known_error": ""}, "notes": ["Coordinates of k are in the reciprocal axes of the conventional cell."], "caution": "The crystal's structure or ground state is in some doubt; see the notes after the results.", "values": {"band_gap_eV": 2.31, "gap_type": "indirect, but nearly direct", "valence_top_at": "Γ", "conduction_bottom_at": "zone-boundary point k = (0.5, 0.5, 0)", "least_direct_gap_eV": 2.34, "least_direct_gap_at": "zone-boundary point k = (0, 0, 0.5)", "band_gap_with_spin_orbit_eV": 2.31}, "structure": {"cell": {"a": 7.646, "b": 7.251, "c": 12.85, "alpha": 81.17, "beta": 89.44, "gamma": 65.02}, "sites": [["C", "2i", -0.0147, 0.245, 0.4644], ["C", "2i", 0.0097, 0.2478, 0.6398], ["C", "2i", 0.0629, 0.7593, 0.2567], ["C", "2i", 0.1248, 0.7544, 0.6307], ["C", "2i", 0.1698, 0.3092, 0.132], ["C", "2i", 0.2371, 0.7624, 0.239], ["C", "2i", 0.2389, 0.783, 0.0424], ["C", "2i", 0.2469, 0.2608, 0.5355], ["C", "2i", 0.3286, 0.7637, 0.1414], ["C", "2i", 0.3339, 0.7791, 0.9509], ["C", "2i", 0.3808, 0.2659, 0.948], ["C", "2i", 0.4355, 0.2738, 0.5237], ["C", "2i", 0.5205, 0.7427, 0.1425], ["C", "2i", 0.4731, 0.2225, 0.2382], ["C", "2i", 0.4706, 0.2493, 0.0469], ["H", "2i", 0.0304, 0.2411, 0.8063], ["H", "2i", 0.0274, 0.8519, 0.6825], ["H", "2i", 0.09, 0.8033, 0.0376], ["H", "2i", 0.1161, 0.3365, 0.2095], ["H", "2i", 0.193, 0.5967, 0.6746], ["H", "2i", 0.0905, 0.4496, 0.0751], ["H", "2i", 0.1408, 0.1842, 0.1097], ["H", "2i", 0.2359, 0.8064, 0.608], ["H", "2i", 0.2593, 0.7942, 0.8768], ["H", "2i", 0.3193, 0.7599, 0.3081], ["H", "2i", 0.2343, 0.2802, 0.9434], ["H", "2i", 0.3997, 0.9261, 0.7493], ["H", "2i", 0.5187, 0.3448, 0.2452], ["H", "2i", 0.4523, 0.3237, 0.4415], ["H", "2i", 0.4075, 0.266, 0.7831], ["H", "2i", 0.4446, 0.8765, 0.4483], ["H", "2i", 0.4448, 0.3821, 0.571], ["H", "2i", 0.6258, 0.7793, 0.7005], ["N", "2i", 0.0942, 0.7565, 0.4435], ["N", "2i", 0.1568, 0.2517, 0.4491], ["N", "2i", 0.1815, 0.2578, 0.632], ["N", "2i", 0.3742, 0.259, 0.1364]], "relaxed_in": "r²SCAN+rVV10", "starting_structure": "a measured one from the Crystallography Open Database"}, "ground_state": {"method": "r²SCAN+rVV10", "program": "dft", "energy_above_hull_meV_per_atom": 159, "band_gap_eV": 1.76, "magnetic_order": "none"}, "notes_on_the_results": {"notes": ["Spin–orbit coupling doesn't change the gap in r²SCAN on this structure, and so is taken not to change HSE06's.", "The remaining notes are on the crystal's structure and ground state.", "The crystal's relaxation moved far from the starting structure.", "Its volume ends 9% smaller and its cell's b ends 8% shorter than in the measured structure from which it began. The calculation leaves out thermal and zero-point expansion."]}, "run_times": {"this_property": ["HSE06 single point with band energies (74 atoms, 18 k-points, bands at 6 k-points): 26 s on 32 vCPUs (AMD EPYC).", "r²SCAN single point, 2 runs (74 atoms): 7 s (18 k-points) and 56 s (75 k-points) on 16 vCPUs.", "r²SCAN single point with band energies, 2 runs (74 atoms, 18 k-points): 19 s (bands at 59 k-points) and 32 s (bands at 95 k-points) on 16 vCPUs (AMD EPYC).", "r²SCAN+SOC single point with band energies (74 atoms, 18 k-points, with a search for the band edges over many further k-points): 30 s on 16 vCPUs (AMD EPYC).", "Together these used 52 vCPU-minutes.", "Of these, the runs added for a study of the band edges with spin–orbit coupling (methods run: r²SCAN, r²SCAN+SOC) used 38 vCPU-minutes.", "A calculation may also rest on runs that weren't added for it."]}}